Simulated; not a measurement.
{"material": "amorphous SiO₂/largely crystalline HfO₂ with an oxide layer of 75% Sc and 25% Y", "family": "dipole layers between amorphous silica and largely crystalline hafnia", "design": {"dopant": "Y", "codopant": "Sc", "share": 75}, "added_cations_1e14_per_cm2": {"Sc": 5.44, "Y": 1.81}, "method": "Learned potentials made this structure. NEP89 quenched the two films, and PET-MAD relaxed them, and then, with every mass set to 25 u, melted the middle of the stack at 5000 K, held it at 3200 K for 4.5 ps, cooled it to 1400 K in 9 ps and then to 100 K, and relaxed it. r²SCAN at 500 eV (PAW, Γ point, dipole correction) then relaxed it for up to 12 steps, towards 0.12 eV/Å. Atoms tagged 0 stayed where the potentials put them, and those tagged 2 moved as one body. The undoped stacks' and crystalline oxides' values were calculated beforehand in the DFT code, with the same PAW files. A threshold shift is the vacuum step of a blank, which is the same stack with a layer of HfO₂, less this stack's.", "check_against_measurements": "This method missed its check: for six elements, differences between mean shifts were 0.32 V off, where 0.25 was allowed and predicting no change gives 0.44. That supports a large change's direction, and not its size. The other quantities are unchecked. Measured with Sc alone, in other stacks: −0.05 V for a whole film of its oxide, with fixed charge taken out (Adachi et al., ECS Transactions 11(4), 157, 2007). Measured with Y alone, in other stacks: −0.14 V for 0.1 nm of its oxide, and −0.22 V for 0.7 nm (Zheng et al., IEEE Transactions on Electron Devices, 2022).", "limits": "There is no silicon channel, gate metal or fixed charge, and the layer was put at the interface by hand. The potentials have no explicit long-range electrostatics. PET-MAD's energies favour large dipoles more than r²SCAN's do, so it probably exaggerates differences between layers. The slab's free faces can set its gap. The melt's height is fixed by an assumed volume for each oxide, which the added thickness mostly repeats.", "note": "This is one small glass. Its step scatters from glass to glass by 0.6 to 1.2 V, depending on the layer, so only the mean of many is a prediction. A state's shares are as the DFT code divides it among the atoms, and another division would give other shares.", "zero_of_the_shifts": "The blank only adds HfO₂ to HfO₂, which should shift nothing, yet its vacuum step lies 0.26 ± 0.05 V from that of the stack with no layer, for an unknown cause. So the zero of these shifts is unsure by about that much, and those from the blank were mostly more negative than the measured ones. This layer's mean shift is negative from the blank and positive from the stack with no layer, so the calculation doesn't show which way it moves a threshold.", "threshold_shift_of_all_cells_V": {"mean": -0.136, "standard_error": 0.066, "cells": 128, "mean_from_the_stack_with_no_layer": 0.129}, "r2SCAN": {"vacuum_step_hafnia_less_silica_eV": -1.37, "slab_gap_eV": 4.377, "highest_filled_state_shares": {"Si": 0.0, "O": 0.95, "Hf": 0.05, "Sc": 0.0, "Y": 0.0}, "lowest_empty_state_shares": {"Si": 0.0, "O": 0.39, "Hf": 0.55, "Sc": 0.06, "Y": 0.0}, "threshold_shift_V": -0.035, "largest_force_left_eV_per_angstrom": 0.077, "dopants": {"Sc": {"effective_coordination_number": 5.12, "oxygen_bond_angstrom": 2.085, "share_of_its_oxygens_on_Si": 0.55, "share_of_its_oxygens_on_Hf": 0.66}, "Y": {"effective_coordination_number": 4.53, "oxygen_bond_angstrom": 2.216, "share_of_its_oxygens_on_Si": 0.9, "share_of_its_oxygens_on_Hf": 0.3}}, "Si_O_Si_bridges": 35, "oxygens_on_one_Si": 26, "O_O_bonds": 0}, "structure_from_the_learned_potentials": {"cell_angstrom": [10.5, 10.5, 29.0], "elements": "Si O Si O O Si Si O Si O O O O Si O Si O O O O Si O Si O O Si Si Si O O O O Si O O Si O O O Si O O O Si O Si O O O O O O O Si Si O O O O O O O Si Si Si O Si O O Si O O O Hf O O O Hf Hf O Hf O O O O O O O O O O Hf O O O Hf O O O Hf O O O O O Hf O O O Hf O Hf O Hf Hf O Hf O O O O O Hf Hf O Hf Hf O O O Hf O Hf Hf O O Hf O O O Hf O Hf Hf O Sc O Sc Y O O O O O O Sc Sc Sc O O Sc O Y O", "tags": "00001100011011111111101000011110101011010100110101001100111000000000110012211121221212212221111111212211222122122122121112221111221221122122211111111111111111111111", "positions_angstrom": [[4.75, 7.036, 8.764], [2.42, 5.132, 6.018], [0.911, 1.338, 6.283], [9.968, 1.146, 5.514], [8.033, 1.209, 12.23], [7.384, 5.638, 9.455], [4.015, 5.354, 6.396], [6.361, 6.863, 8.974], [9.177, 10.267, 5.947], [10.144, 8.159, 9.76], [6.158, 10.04, 14.171], [8.077, 5.046, 8.117], [0.976, 5.009, 13.631], [2.191, 0.216, 14.735], [6.938, 4.313, 10.229], [9.105, 7.845, 10.968], [2.867, 4.256, 10.521], [9.898, 7.264, 12.229], [4.462, 0.31, 9.334], [2.158, 9.013, 9.493], [1.595, 4.701, 9.606], [4.184, 5.686, 8.005], [3.654, 9.499, 10.044], [8.884, 2.545, 8.229], [4.571, 6.675, 5.608], [6.017, 2.934, 6.371], [1.333, 4.062, 6.612], [7.207, 8.704, 14.264], [4.007, 9.738, 11.639], [8.08, 4.363, 12.908], [1.244, 9.42, 14.55], [9.097, 10.41, 7.587], [7.356, 3.861, 14.312], [2.568, 8.235, 5.627], [6.484, 4.936, 15.161], [8.727, 3.839, 7.256], [6.496, 9.295, 17.937], [4.85, 2.739, 11.581], [7.56, 3.459, 6.166], [10.306, 6.171, 16.682], [10.188, 4.301, 6.618], [4.89, 5.448, 11.678], [1.618, 2.688, 5.777], [0.97, 7.788, 8.98], [1.618, 6.326, 9.196], [8.218, 0.374, 10.868], [4.386, 8.223, 7.704], [6.574, 8.028, 15.656], [6.209, 0.022, 7.623], [9.557, 0.779, 10.028], [0.701, 8.116, 7.445], [10.209, 9.089, 5.427], [0.275, 4.552, 10.532], [2.274, 4.402, 14.373], [6.171, 10.5, 5.993], [0.667, 1.459, 7.883], [6.94, 1.118, 9.992], [8.297, 6.509, 10.478], [4.302, 7.876, 10.082], [5.818, 1.536, 5.532], [7.659, 10.104, 5.417], [1.819, 3.884, 8.133], [4.148, 8.184, 6.081], [5.887, 1.155, 8.732], [1.2, 8.951, 6.141], [4.926, 4.071, 5.978], [9.696, 1.158, 8.473], [5.078, 9.391, 5.492], [3.131, 5.223, 15.632], [3.972, 4.146, 11.714], [1.77, 10.483, 6.153], [5.759, 2.565, 7.942], [3.348, 2.698, 17.862], [4.242, 2.526, 23.159], [0.242, 9.53, 21.57], [6.448, 4.477, 19.837], [1.261, 9.264, 17.756], [2.737, 7.74, 18.184], [6.908, 7.776, 22.056], [9.36, 0.843, 16.07], [4.245, 6.025, 23.158], [3.099, 0.777, 23.581], [9.059, 9.362, 17.768], [5.541, 7.775, 23.528], [0.077, 4.647, 16.355], [0.244, 6.028, 21.57], [5.493, 9.529, 21.572], [9.039, 6.1, 17.763], [0.289, 4.276, 23.525], [8.018, 2.526, 21.767], [8.021, 6.027, 21.765], [2.397, 0.974, 17.969], [6.643, 7.684, 19.933], [9.325, 7.766, 19.685], [0.768, 2.581, 17.851], [5.215, 6.086, 19.477], [4.124, 7.93, 16.714], [9.494, 0.714, 19.505], [8.349, 4.277, 23.578], [0.017, 6.027, 19.574], [5.49, 2.528, 21.572], [3.101, 7.777, 23.58], [8.451, 2.605, 18.142], [1.403, 7.742, 19.925], [0.239, 2.525, 21.568], [9.494, 2.525, 23.155], [3.098, 4.277, 23.583], [1.562, 0.661, 19.785], [5.54, 4.275, 23.528], [9.497, 9.526, 23.159], [6.622, 0.822, 16.44], [9.493, 6.025, 23.156], [0.292, 0.778, 23.527], [5.018, 6.328, 15.66], [1.657, 4.277, 22.054], [2.771, 9.527, 21.768], [10.288, 9.494, 15.88], [5.493, 6.026, 21.571], [10.101, 7.444, 15.79], [6.734, 0.6, 19.793], [1.284, 4.345, 19.722], [8.351, 0.778, 23.583], [4.244, 9.527, 23.157], [6.907, 0.777, 22.057], [6.398, 6.179, 17.803], [0.039, 9.456, 19.435], [7.779, 7.753, 18.281], [4.021, 10.272, 18.035], [2.768, 2.527, 21.77], [2.771, 6.026, 21.768], [5.282, 9.702, 16.245], [5.541, 0.778, 23.53], [1.657, 0.776, 22.053], [2.244, 4.23, 17.399], [8.521, 3.052, 15.137], [8.019, 9.527, 21.774], [1.659, 7.776, 22.054], [4.106, 7.886, 19.59], [8.35, 7.774, 23.582], [0.291, 7.778, 23.526], [6.906, 4.276, 22.054], [9.206, 4.451, 19.74], [7.846, 0.64, 18.127], [10.174, 2.669, 19.522], [2.365, 1.13, 13.444], [10.412, 2.604, 15.963], [4.426, 7.109, 14.084], [7.745, 1.048, 14.712], [5.141, 7.491, 12.172], [7.092, 7.762, 13.011], [1.107, 6.371, 17.738], [3.763, 10.487, 15.169], [8.206, 9.252, 11.018], [1.848, 3.216, 15.423], [3.559, 5.674, 18.304], [6.92, 3.029, 11.668], [10.027, 5.295, 12.27], [5.314, 9.599, 19.547], [1.436, 0.8, 16.108], [6.415, 2.567, 13.817], [7.705, 4.434, 18.364], [3.345, 3.957, 13.234], [4.435, 0.988, 13.004], [8.604, 9.476, 14.601]]}, "structure_after_r2SCAN": {"cell_angstrom": [10.5, 10.5, 29.0], "elements": "Si O Si O O Si Si O Si O O O O Si O Si O O O O Si O Si O O Si Si Si O O O O Si O O Si O O O Si O O O Si O Si O O O O O O O Si Si O O O O O O O Si Si Si O Si O O Si O O O Hf O O O Hf Hf O Hf O O O O O O O O O O Hf O O O Hf O O O Hf O O O O O Hf O O O Hf O Hf O Hf Hf O Hf O O O O O Hf Hf O Hf Hf O O O Hf O Hf Hf O O Hf O O O Hf O Hf Hf O Sc O Sc Y O O O O O O Sc Sc Sc O O Sc O Y O", "tags": "00001100011011111111101000011110101011010100110101001100111000000000110012211121221212212221111111212211222122122122121112221111221221122122211111111111111111111111", "positions_angstrom": [[4.75, 7.036, 8.764], [2.42, 5.132, 6.018], [0.911, 1.338, 6.283], [9.968, 1.146, 5.514], [7.983, 1.193, 12.227], [7.367, 5.638, 9.434], [4.015, 5.354, 6.396], [6.361, 6.863, 8.974], [9.177, 10.267, 5.947], [10.135, 8.164, 9.752], [5.875, 9.896, 13.931], [8.077, 5.046, 8.117], [0.813, 4.926, 13.345], [1.868, 0.228, 14.403], [6.817, 4.345, 10.174], [9.078, 7.857, 10.938], [2.674, 4.241, 10.529], [9.831, 7.276, 12.217], [4.452, 0.322, 9.309], [2.124, 9.025, 9.44], [1.477, 4.706, 9.558], [4.184, 5.686, 8.005], [3.606, 9.518, 9.978], [8.884, 2.545, 8.229], [4.571, 6.675, 5.608], [6.017, 2.934, 6.371], [1.333, 4.062, 6.612], [7.004, 8.64, 14.121], [3.857, 9.767, 11.574], [7.85, 4.358, 12.778], [0.942, 9.421, 14.229], [9.097, 10.41, 7.587], [7.051, 3.872, 14.139], [2.568, 8.235, 5.627], [6.141, 4.911, 14.981], [8.727, 3.839, 7.256], [6.032, 9.375, 17.672], [4.719, 2.776, 11.364], [7.56, 3.459, 6.166], [9.882, 6.18, 16.337], [10.188, 4.301, 6.618], [4.684, 5.498, 11.66], [1.618, 2.688, 5.777], [0.97, 7.788, 8.98], [1.603, 6.33, 9.199], [8.209, 0.366, 10.866], [4.386, 8.223, 7.704], [6.468, 8.044, 15.593], [6.209, 0.022, 7.623], [9.544, 0.786, 10.035], [0.701, 8.116, 7.445], [10.209, 9.089, 5.427], [0.082, 4.561, 10.354], [2.058, 4.342, 14.168], [6.171, 10.5, 5.993], [0.667, 1.459, 7.883], [6.929, 1.123, 9.994], [8.319, 6.471, 10.46], [4.27, 7.91, 10.042], [5.818, 1.536, 5.532], [7.659, 10.104, 5.417], [1.819, 3.884, 8.133], [4.148, 8.184, 6.081], [5.887, 1.155, 8.732], [1.2, 8.951, 6.141], [4.926, 4.071, 5.978], [9.696, 1.158, 8.473], [5.078, 9.391, 5.492], [2.828, 5.24, 15.402], [3.837, 4.153, 11.631], [1.77, 10.483, 6.153], [5.759, 2.565, 7.942], [2.908, 2.759, 17.712], [3.741, 2.562, 22.812], [-0.259, 9.566, 21.223], [5.972, 4.529, 19.499], [0.804, 9.284, 17.419], [2.289, 7.771, 17.888], [6.407, 7.812, 21.709], [9.069, 0.866, 15.78], [3.743, 6.061, 22.81], [2.598, 0.813, 23.233], [8.602, 9.412, 17.432], [5.04, 7.81, 23.181], [-0.28, 4.67, 15.996], [-0.257, 6.064, 21.223], [4.991, 9.565, 21.225], [8.57, 6.099, 17.362], [-0.212, 4.312, 23.178], [7.517, 2.562, 21.42], [7.519, 6.062, 21.418], [1.971, 1.03, 17.68], [6.179, 7.697, 19.552], [8.834, 7.784, 19.288], [0.309, 2.576, 17.54], [4.758, 6.152, 19.174], [3.795, 7.944, 16.536], [9.023, 0.739, 19.2], [7.847, 4.312, 23.231], [-0.495, 6.081, 19.224], [4.988, 2.563, 21.224], [2.599, 7.813, 23.232], [7.951, 2.623, 17.877], [0.911, 7.782, 19.591], [-0.262, 2.561, 21.22], [8.992, 2.561, 22.808], [2.596, 4.313, 23.236], [1.103, 0.65, 19.46], [5.038, 4.311, 23.181], [8.995, 9.561, 22.811], [6.242, 0.806, 16.108], [8.992, 6.061, 22.808], [-0.209, 0.813, 23.18], [4.654, 6.263, 15.557], [1.156, 4.312, 21.707], [2.269, 9.563, 21.421], [9.999, 9.517, 15.59], [4.991, 6.062, 21.224], [9.726, 7.477, 15.47], [6.235, 0.653, 19.491], [0.796, 4.381, 19.347], [7.849, 0.814, 23.236], [3.743, 9.562, 22.81], [6.406, 0.812, 21.71], [5.891, 6.182, 17.449], [-0.442, 9.48, 19.09], [7.299, 7.798, 17.832], [3.572, 10.328, 17.689], [2.266, 2.563, 21.422], [2.27, 6.061, 21.421], [4.92, 9.666, 15.913], [5.039, 0.814, 23.182], [1.155, 0.812, 21.706], [1.793, 4.258, 17.201], [8.168, 3.05, 14.987], [7.518, 9.563, 21.427], [1.158, 7.812, 21.707], [3.607, 7.938, 19.323], [7.849, 7.81, 23.235], [-0.21, 7.814, 23.179], [6.405, 4.312, 21.707], [8.715, 4.504, 19.394], [7.374, 0.658, 17.851], [9.662, 2.705, 19.182], [2.031, 1.182, 13.141], [10.098, 2.61, 15.62], [4.238, 7.319, 14.073], [7.473, 1.032, 14.45], [4.953, 7.553, 12.157], [6.938, 7.614, 12.93], [0.646, 6.404, 17.43], [3.444, 10.508, 14.823], [8.154, 9.245, 10.981], [1.574, 3.212, 15.241], [3.092, 5.728, 18.03], [6.78, 2.988, 11.526], [9.802, 5.302, 12.083], [4.813, 9.648, 19.221], [1.126, 0.807, 15.781], [6.144, 2.57, 13.586], [7.22, 4.456, 18.01], [3.229, 3.826, 13.147], [4.134, 1.095, 12.812], [8.349, 9.512, 14.318]]}, "run_times": ["melt and quench of 2 cells with the learned potential PET-MAD, 64 runs (164 atoms): 3,015 to 5,520 s each on 4 vCPUs (AMD EPYC, Intel Xeon).", "r²SCAN relaxation, 128 runs (164 atoms): 101 to 997 s each on 16 vCPUs (AMD EPYC, Intel Xeon).", "HSE06 single point, 4 runs (164 atoms): 421 to 898 s each on 16 vCPUs (AMD EPYC, Intel Xeon)."]}